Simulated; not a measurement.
{"fragment": "Ti(C6H6)2", "formula": "TiC12H12", "abbreviations": {"C6H6": "benzene, C6H6"}, "face": "Al₃Ti(110)", "about": "Part of a network of reactions for the thermal atomic layer deposition of Al3Ti on itself. The slab was cut from the crystal at rev-vdW-DF2's lattice (a = 3.833, c = 8.610 Å), and is 8.1 Å thick, with its lowest 57% of atoms held and Al outermost. In rev-vdW-DF2 it had the lowest surface energy of 23 endings of 9 low-index faces that aren't polar, each in its smallest cell, at chemical potentials midway between those of the film's equilibria with its two neighbouring solids. In rev-vdW-DF2's tests of this slab with Cl, CO and an adatom, a finer k-mesh than the energies' moved an energy of adsorption by up to 0.03 eV (1.9%), a wider cell (where the site was the same) by 0.007 eV (0.5%), and more held layers by 0.07 eV (4.5%), where the percentages are of those energies' mean size.", "method": "Plane-wave PAW DFT. rev-vdW-DF2 made the structures and vibrations, from starts that learned potentials proposed, and r²SCAN+rVV10, optB88-vdW and RPBE are single points on those structures. optB88-vdW is close kin to rev-vdW-DF2, so their agreement shows little, and RPBE has no dispersion, so it binds large fragments too weakly. A star marks what is adsorbed. Each fragment is alone in its cell on a clean face, where a film that grows is crowded and rough. Energies are electronic, with no zero-point energy unless they say so. The slab is Al88Ti24, with its lowest 64 atoms held, in a cell of 1.87 nm² by 27.5 Å, with a dipole correction. Its k-mesh is 2×2 shifted for structures and 2×2 shifted for energies, which are extrapolated from a Gaussian smearing of 0.2 eV. Each energy had a search for lower electronic states. rev-vdW-DF2's also tested for a magnet, and the other methods have spin only where it found one. Free molecules and solids were relaxed in rev-vdW-DF2 too, in cells and meshes of their own, and each method has one cutoff for them and the slab. Atoms count as bonded within 1.22 times the sum of their covalent radii plus 0.1 Å, and hollows of different stacking aren't told apart. Wavenumbers are with the slab held still, so by the reduced mass the stretch of a bond to one of its atoms is too low, by up to about half where that atom is much the lighter.", "search": "The learned potential PET-MAD relaxed 112 starts, which were made by bringing the free molecule down onto the face, so a form that lies behind a barrier isn't among them. It then tried 96 changes to the lowest. Another learned potential relaxed 144 more starts. DFT relaxed 4 of the proposed structures. Its metal stayed off the slab. ", "known_errors": ["Against 9 binding energies of H, O and small molecules on Ru, Rh and Ir, derived from measurements, the mean absolute error was 0.33 eV (29% of the mean size) in rev-vdW-DF2, 0.49 (43%) in r²SCAN+rVV10, 0.33 (29%) in optB88-vdW and 0.29 (25%) in RPBE. In rev-vdW-DF2, all of them were too strong. RPBE's error is mostly that of NH₃ and two alkanes, which it binds too weakly or not at all. In rev-vdW-DF2, 7 differences between them of over 0.2 eV (0.61 on average) were 25% off, and 100% had the right sign. So rev-vdW-DF2 missed our pass mark (0.2 eV and 25%, with differences under 50% off and 85% right in sign). Trends between faces are barely tested. No measured case had a halogen, a precursor or a large ligand, or was on Mo or a compound.", "In all 26 whole reactions that were checked against tabulated enthalpies (of metal halides, carbonyls and RuO₄), all four methods put the way from the gaseous precursor to the film too far uphill, by a mean 1.6 to 1.9 eV a molecule (47% to 57% of the mean size). Their spread doesn't show this error, and how it's shared among the steps is unknown.", "A random 75 early fragments were searched again, about three times as hard and from another seed. In rev-vdW-DF2 that found a state over 0.1 eV lower (3% of a mean formation energy) in 6 of them, by at most 0.8 eV. The larger ones among them had had about 50 to 65 starts on PET-MAD, where later ones have 112."], "adsorption_energy_eV": {"reaction": "Ti(C6H6)2(g) → Ti(C6H6)2*", "rev-vdW-DF2": -0.79, "r²SCAN+rVV10": -0.8, "optB88-vdW": -0.89, "RPBE": 0.21, "range": "1.10 eV, 164% of their mean size (0.10 eV without RPBE)", "signs": "differ, but only by RPBE's"}, "formation_energy_eV": {"reaction": "Ti(solid) + 12 CH4(g) → Ti(C6H6)2* + 18 H2(g)", "rev-vdW-DF2": 11.81, "r²SCAN+rVV10": 13.52, "optB88-vdW": 11.63, "RPBE": 14.65, "range": "3.02 eV, 23% of their mean size (1.89 eV without RPBE)", "signs": "agree"}, "desorption": {"about": "Whole, by detailed balance with an ideal gas, assuming that every collision sticks with no barrier, on 15 sites a nm². It may react sooner. The adsorbate's atoms vibrate harmonically on a rigid slab, with imaginary modes and those under 50 cm⁻¹ raised to that, which understates the entropy of what is loosely bound.", "°C": [200, 300, 400], "rev-vdW-DF2_zero_point_change_on_adsorbing_eV": 0.04, "free_energy_of_adsorption_at_10_Pa_eV": {"rev-vdW-DF2": [0.52, 0.78, 1.03], "r²SCAN+rVV10": [0.52, 0.77, 1.03], "optB88-vdW": [0.43, 0.68, 0.94]}, "log10_rate_constant_per_s": {"rev-vdW-DF2": [9.3, 10.5, 11.4], "r²SCAN+rVV10": [9.3, 10.5, 11.4], "optB88-vdW": [8.3, 9.7, 10.7], "range": [1.0, 0.8, 0.7]}, "unbound_at_this_structure_or_too_weakly_bound_for_a_rate_in": ["RPBE"]}, "in_rev-vdW-DF2": {"bonded": "no bond to the slab", "bonds_to_the_slab_Å": "none, and the nearest contact is 2.92 Å", "own_bonds_Å": {"Ti1–C2": 2.28, "Ti1–C4": 2.25, "C2–C4": 1.42, "Ti1–C6": 2.26, "C4–C6": 1.43, "Ti1–C8": 2.29, "C6–C8": 1.42, "Ti1–C10": 2.31, "C8–C10": 1.42, "Ti1–C12": 2.31, "C2–C12": 1.42, "C10–C12": 1.42, "Ti1–C14": 2.31, "Ti1–C16": 2.29, "C14–C16": 1.42, "Ti1–C18": 2.26, "C16–C18": 1.42, "Ti1–C20": 2.25, "C18–C20": 1.43, "Ti1–C22": 2.28, "C20–C22": 1.42, "Ti1–C24": 2.3, "C14–C24": 1.43, "C22–C24": 1.42}, "bader_charge_e": 0.1, "bader_charges_e": {"Ti1": 1.43, "C2": -0.14, "C4": -0.13, "C6": -0.13, "C8": -0.14, "C10": -0.17, "C12": -0.18, "C14": -0.18, "C16": -0.14, "C18": -0.13, "C20": -0.13, "C22": -0.14, "C24": -0.18}, "work_function_eV": {"clean": 4.31, "with_it": 3.62}, "largest_move_of_a_slab_atom_Å": 0.06, "wavenumbers_cm-1": "20 37 41 43 47 63 79 93 140 242 294 300 385 393 403 409 413 417 419 584 590 593 599 607 615 711 718 764 767 777 781 823 829 840 846 883 886 949 950 974 975 988 990 1001 1013 1100 1104 1112 1114 1121 1124 1300 1302 1363 1365 1405 1407 1409 1411 1424 1430 1456 1471 3054 3064 3070 3073 3101 3104 3104 3107 3114 3117 3124 3127", "structure_Å": "Ti1 0.00 0.00 3.78; C2 2.24 0.34 4.07; H3 3.04 -0.40 4.01; C4 1.56 0.59 5.30; H5 1.86 0.05 6.20; C6 0.50 1.54 5.36; H7 -0.01 1.72 6.30; C8 0.11 2.25 4.19; H9 -0.72 2.95 4.22; C10 0.79 2.01 2.97; H11 0.49 2.52 2.06; C12 1.85 1.06 2.91; H13 2.37 0.89 1.96; C14 -1.83 -1.08 2.88; H15 -2.35 -0.87 1.94; C16 -2.23 -0.42 4.07; H17 -3.05 0.29 4.05; C18 -1.54 -0.69 5.29; H19 -1.84 -0.19 6.21; C20 -0.44 -1.61 5.30; H21 0.08 -1.81 6.23; C22 -0.04 -2.26 4.10; H23 0.81 -2.94 4.10; C24 -0.73 -1.99 2.89; H25 -0.42 -2.48 1.97"}, "run_times": ["a search for a fragment's poses with the learned potential PET-MAD (137 atoms): 1,326 s on 16 vCPUs (AMD EPYC).", "relaxations with a learned potential, and not DFT (137 atoms): 54 s on one shared H100.", "rev-vdW-DF2 relaxation of a slab, 5 runs (112 to 137 atoms): 39 to 1,192 s each on 16 vCPUs (AMD EPYC, Intel Xeon).", "rev-vdW-DF2 single point on a slab, with a search for lower electronic states, 3 runs (112 to 137 atoms): 21 to 247 s each on 16 vCPUs (AMD EPYC).", "r²SCAN+rVV10 single point on a slab, with a search for lower electronic states, 2 runs (112 to 137 atoms): 121 to 189 s each on 16 vCPUs (AMD EPYC, Intel Xeon).", "optB88-vdW single point on a slab, with a search for lower electronic states, 2 runs (112 to 137 atoms): 41 to 48 s each on 16 vCPUs (AMD EPYC).", "RPBE single point on a slab, with a search for lower electronic states, 2 runs (112 to 137 atoms): 27 to 80 s each on 16 vCPUs (AMD EPYC, Intel Xeon).", "rev-vdW-DF2 force constants of an adsorbate by finite differences in the DFT code, 5 runs (137 atoms): 693 to 2,645 s each on 16 vCPUs (AMD EPYC, Intel Xeon)."]}